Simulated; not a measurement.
{"formula": "Sr2CaGa", "space_group": "I-4", "property": "orbital make-up of the electronic states", "method": {"name": "r²SCAN, with Löwdin's projections of the states", "program": "our DFT code", "known_error": "In our tests on 61 crystals, our DFT code and VASP agreed within 0.05 eV on a centre and 1 point on a share nine times in ten, but another choice of orbitals often changes a share by 10 to 60% of itself, and typically moves a centre by 0.1 eV, or by 0.3 for an early metal's d and 0.7 for a metal's p."}, "notes": ["Our DFT code projects the states on free atoms' orbitals, made orthogonal by Löwdin's method, and our own script averages over energy, so counts and shares are approximate.", "A shell's centre is the mean energy of the middle 80% of its filled states, over all its element's atoms, and its marks are the means around their 10% and 90% points. Its count includes its share of the bonds, so a formally empty shell has one too.", "Energies are from the Fermi level, and states are counted down to −17 eV. A shell may have gaps between its marks, so its centre is a mean and needn't be a level. Weight in a distant band can pull a mark far out, and the centre too.", "Densities of states are of both spins, and are converged to about 5%, except beside narrow peaks and in dips. Those at the Fermi level are averaged over about 0.1 eV, so beside a steep edge they take in its tail.", "The rest of the states lies in shells that aren't named, such as most elements' outer s, or in no orbital, as between the atoms. Most metals' empty p shells aren't projected on, so their neighbours' counts and shares take in part of that weight.", "The empty d shells of Sr and Ca are projected on for the shares, and not for the counts.", "The d shells of Sr and Ca are wide enough to take in part of the neighbours' states, so their weight at the Fermi level can be too high."], "caution": "The crystal's structure or ground state is in some doubt; see the notes after the results.", "values": {"filled_shells": {"Ga 4s": {"electrons_per_atom": 1.7, "centre_eV": -5.66, "lower_mark_eV": -6.1, "upper_mark_eV": -3.5}, "Ga 4p": {"electrons_per_atom": 3.6, "centre_eV": -1.01, "lower_mark_eV": -2.2, "upper_mark_eV": -0.3}}, "states_at_the_fermi_level_per_eV_per_atom": 0.51, "mean_states_per_eV_per_atom_in_ranges_from_the_fermi_level": {"−1.5 to 0 eV": 0.74, "−0.3 to 0 eV": 0.63, "0 to 0.3 eV": 0.73, "0 to 1.5 eV": 1.08}, "shares_at_the_fermi_level_percent": {"Sr 4d": 44, "Ga 4p": 28, "Ca 3d": 15, "the rest": 13}, "states_at_the_fermi_level_per_eV_per_atom_of_its_element": {"Sr 4d": 0.44, "Ca 3d": 0.3, "Ga 4s": 0.01, "Ga 4p": 0.57}}, "structure": {"cell": {"a": 13.366, "c": 6.86}, "sites": [["Sr", "8g", 0.0342, 0.1344, 0.2351], ["Sr", "8g", 0.0829, 0.6235, 0.9916], ["Ca", "8g", 0.1673, 0.7224, 0.5209], ["Ga", "8g", 0.0601, 0.2081, 0.7314]], "relaxed_in": "r²SCAN", "starting_structure": "a calculated one from the Alexandria database"}, "ground_state": {"method": "r²SCAN", "program": "our DFT code", "energy_above_hull_meV_per_atom": 51, "magnetic_order": "ferromagnetic", "kind_of_order_is_decided_in_this_method": false}, "notes_on_the_results": {"notes": ["Within 1.5 eV of the Fermi level the density of states, per eV and atom and averaged over about 0.1 eV, is highest (1.34) at +1.00 eV. Within 1.5 eV of the Fermi level it is lowest (0.51) at −0.05 eV.", "The remaining notes are on the crystal's structure and ground state.", "The magnetic order is undecided, since the lowest states are too close to rank with confidence. DFT often gives a metal weak moments that the real one lacks, so this one's may not be real."]}, "run_times": {"this_property": ["Our DFT code, r²SCAN single point with density of states, 4 runs (16 atoms, 6×6×6 k-mesh, 11×11×11 k-mesh for the density of states, spin-polarised): 22 to 31 min each on 16 vCPUs (Intel Xeon), summing to 1.7 h.", "Of these, the runs added for the analysis of the shells (methods run: r²SCAN) used 13 vCPU-hours.", "Of these, the runs added for the analysis of the Fermi level (methods run: r²SCAN) used 15 vCPU-hours.", "A calculation may also rest on runs that weren't added for it."]}}